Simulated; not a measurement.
{"material": "amorphous SiO₂/largely crystalline HfO₂ with an oxide layer of 75% Tm and 25% C", "family": "dipole layers between amorphous silica and largely crystalline hafnia", "design": {"dopant": "Tm", "codopant": "C", "share": 25}, "added_cations_1e14_per_cm2": {"C": 1.81, "Tm": 5.44}, "method": "Learned potentials made this structure. NEP89 quenched the two films, and PET-MAD relaxed them, and then, with every mass set to 25 u, melted the middle of the stack at 5000 K, held it at 3200 K for 4.5 ps, cooled it to 1400 K in 9 ps and then to 100 K, and relaxed it. r²SCAN in our DFT code at 500 eV (PAW, Γ point, dipole correction) then relaxed it for up to 12 steps, towards 0.12 eV/Å. Atoms tagged 0 stayed where the potentials put them, and those tagged 2 moved as one body. The undoped stacks' and crystalline oxides' values were calculated beforehand in our DFT code, with the same PAW files. A threshold shift is the vacuum step of a blank, which is the same stack with a layer of HfO₂, less this stack's. The learned potential is poor for open 4f shells, so it melted Lu in place of Tm, and only the DFT relaxation tells the two apart. There Tm is trivalent, with its 4f electrons held in the core, so their levels are left out of the gap. In trials with C alone, no chain of bonds joined the silica to the hafnia in 12 of 16 cells. The shift of such a cell is that of two separate faces with the oxide between them, and not of a bonded gate stack. About half of the carbon was free CO₂.", "check_against_measurements": "This method missed its check: for six elements, differences between mean shifts were 0.32 V off, where 0.25 was allowed and predicting no change gives 0.44. That supports a large change's direction, and not its size. The other quantities are unchecked. No measured shift was compared for C. No measured shift was compared for Tm.", "limits": "There is no silicon channel, gate metal or fixed charge, and the layer was put at the interface by hand. The potentials have no explicit long-range electrostatics. PET-MAD's energies favour large dipoles more than r²SCAN's do, so it probably exaggerates differences between layers. The slab's free faces can set its gap. The melt's height is fixed by an assumed volume for each oxide, which the added thickness mostly repeats.", "note": "This is one small glass. Its step scatters from glass to glass by 0.6 to 1.2 V, depending on the layer, so only the mean of many is a prediction. A state's shares are as our DFT code divides it among the atoms, and another division would give other shares.", "caution": "Some of these results are doubtful; see the notes after them.", "zero_of_the_shifts": "The blank only adds HfO₂ to HfO₂, which should shift nothing, yet its vacuum step lies 0.26 ± 0.05 V from that of the stack with no layer, for an unknown cause. So the zero of these shifts is unsure by about that much, and those from the blank were mostly more negative than the measured ones.", "threshold_shift_of_all_cells_V": {"mean": -0.318, "standard_error": 0.092, "cells": 124, "mean_from_the_stack_with_no_layer": -0.047}, "r2SCAN": {"vacuum_step_hafnia_less_silica_eV": -0.1, "slab_gap_eV": 3.965, "highest_filled_state_shares": {"O": 0.95, "Si": 0.0, "Hf": 0.05, "C": 0.0, "Tm": 0.0}, "lowest_empty_state_shares": {"O": 0.61, "Si": 0.07, "Hf": 0.19, "C": 0.02, "Tm": 0.11}, "threshold_shift_V": -1.581, "largest_force_left_eV_per_angstrom": 0.114, "dopants": {"C": {"effective_coordination_number": 2.45, "oxygen_bond_angstrom": 1.217, "share_of_its_oxygens_on_Si": 0.4, "share_of_its_oxygens_on_Hf": 0.0}, "Tm": {"effective_coordination_number": 5.1, "oxygen_bond_angstrom": 2.201, "share_of_its_oxygens_on_Si": 0.23, "share_of_its_oxygens_on_Hf": 0.77}}, "Si_O_Si_bridges": 43, "oxygens_on_one_Si": 10, "O_O_bonds": 0}, "structure_from_the_learned_potentials": {"cell_angstrom": [10.5, 10.5, 29.0], "elements": "O O Si O O Si O Si Si O O O Si O O O O O O O O O O Si O O O O O Si Si O Si Si O O O O Si O O O O Si Si O Si Si Si O O Si Si O Si O O O Si O O O Si O Si O O Si O O O Si O O Hf O O O Hf O Hf O O O O O O Hf O O Hf O O O O O Hf O Hf O Hf O Hf O Hf Hf O Hf Hf Hf O Hf O O Hf O O Hf O Hf O Hf O O O O O O O O Hf Hf O Hf O O O O Hf O Hf O O O O C O Tm Tm Tm O O O O O C Tm O O O Tm O O O Tm", "tags": "101110010000011110111100011001100101111000100010100000101101001000011010121221211211122112111121122211222212222121212122112212211112111222211212111111111111111111111", "positions_angstrom": [[6.764, 7.232, 11.244], [4.267, 9.809, 8.617], [9.942, 2.863, 14.754], [5.683, 6.106, 18.024], [10.385, 3.488, 13.34], [1.011, 0.326, 6.57], [6.202, 9.382, 6.697], [7.071, 10.368, 11.853], [4.406, 6.244, 7.039], [1.91, 1.123, 5.469], [3.037, 5.492, 7.43], [6.726, 3.792, 5.009], [10.164, 8.204, 6.457], [1.206, 6.541, 9.702], [8.106, 9.447, 10.968], [2.123, 10.416, 12.17], [8.705, 2.942, 11.391], [7.624, 4.59, 7.427], [0.837, 2.066, 11.394], [7.717, 0.204, 13.258], [4.3, 4.497, 13.466], [8.394, 2.44, 14.763], [8.337, 10.475, 7.688], [10.288, 6.881, 8.999], [7.386, 8.302, 8.736], [1.995, 4.045, 9.219], [5.748, 9.396, 12.187], [5.408, 3.419, 7.291], [9.9, 5.67, 7.993], [2.331, 1.477, 11.57], [5.845, 7.752, 12.54], [10.489, 1.35, 7.276], [3.357, 1.663, 5.995], [1.586, 5.121, 10.375], [8.288, 2.269, 6.356], [0.2, 4.589, 11.029], [2.679, 5.287, 11.546], [2.392, 6.2, 14.127], [7.821, 8.012, 10.273], [9.252, 4.658, 5.505], [2.946, 2.609, 7.276], [0.332, 9.541, 5.844], [2.924, 1.166, 10.068], [2.288, 4.052, 7.605], [7.985, 3.82, 6.037], [8.599, 2.178, 8.991], [7.629, 2.484, 10.259], [4.647, 9.438, 7.076], [2.822, 10.329, 9.138], [0.233, 6.815, 5.822], [1.908, 10.267, 7.794], [6.268, 4.406, 8.28], [8.918, 1.454, 7.594], [4.84, 5.424, 5.673], [3.727, 3.053, 14.056], [10.433, 8.205, 8.072], [2.399, 3.406, 14.919], [6.594, 3.666, 9.713], [7.622, 9.087, 7.351], [9.177, 7.119, 10.158], [4.16, 0.255, 6.223], [5.475, 5.844, 8.247], [10.248, 3.234, 11.764], [4.175, 7.852, 6.829], [10.364, 5.351, 6.461], [8.543, 8.26, 6.298], [1.026, 4.237, 6.604], [3.444, 5.776, 12.912], [4.353, 7.055, 12.464], [4.233, 2.712, 5.079], [6.808, 1.217, 10.901], [5.255, 3.833, 5.694], [0.575, 6.946, 16.033], [6.685, 0.796, 23.93], [6.868, 2.703, 19.877], [6.688, 4.296, 23.94], [1.434, 0.794, 23.931], [8.368, 9.291, 18.676], [2.73, 9.537, 23.562], [0.803, 5.184, 17.947], [6.703, 9.724, 19.772], [9.455, 2.544, 22.171], [5.489, 0.963, 20.316], [5.679, 2.677, 18.105], [8.494, 3.277, 18.799], [9.127, 7.796, 23.983], [6.733, 6.043, 21.979], [4.474, 7.693, 18.539], [5.546, 4.154, 20.307], [6.73, 9.546, 21.973], [1.37, 5.995, 19.764], [8.049, 8.521, 15.995], [2.635, 8.427, 18.797], [5.543, 8.096, 20.192], [6.734, 2.553, 21.977], [0.404, 1.743, 17.787], [9.216, 4.655, 17.521], [1.482, 6.04, 21.979], [2.732, 2.54, 23.564], [6.686, 7.797, 23.932], [4.486, 4.558, 18.531], [7.533, 4.665, 16.337], [7.981, 9.543, 23.557], [4.202, 9.539, 22.171], [0.068, 0.794, 22.457], [7.982, 2.542, 23.561], [10.431, 9.463, 15.494], [7.982, 6.043, 23.564], [2.731, 6.038, 23.566], [0.067, 7.793, 22.458], [3.875, 7.79, 23.989], [4.121, 1.23, 18.788], [3.88, 4.289, 23.991], [7.905, 0.936, 19.99], [5.316, 7.791, 22.461], [0.397, 7.711, 20.258], [4.204, 6.041, 22.178], [1.756, 5.094, 15.958], [1.434, 7.79, 23.934], [0.071, 4.294, 22.461], [0.328, 9.716, 17.967], [1.368, 9.514, 19.843], [9.126, 0.791, 23.982], [9.453, 9.544, 22.165], [4.839, 8.025, 16.523], [3.874, 0.785, 23.984], [1.484, 2.55, 21.978], [5.272, 9.946, 18.226], [0.43, 4.342, 20.362], [3.163, 3.025, 18.983], [1.249, 0.384, 16.396], [5.321, 4.293, 22.465], [3.169, 0.769, 17.057], [9.227, 0.713, 18.521], [0.06, 0.67, 20.265], [4.207, 2.543, 22.177], [1.48, 9.541, 21.975], [9.13, 4.291, 23.985], [5.316, 0.791, 22.459], [3.353, 5.991, 19.446], [9.626, 8.155, 17.087], [1.437, 4.293, 23.939], [2.542, 9.621, 15.221], [9.454, 6.043, 22.175], [0.185, 1.427, 15.019], [1.936, 9.287, 11.518], [8.771, 6.524, 17.819], [4.446, 9.967, 15.968], [6.737, 2.73, 16.057], [1.298, 8.121, 14.405], [2.639, 0.587, 19.891], [1.532, 8.311, 12.144], [8.303, 5.404, 13.154], [6.421, 7.4, 13.992], [3.452, 5.039, 16.851], [9.0, 6.316, 13.222], [1.274, 2.452, 19.739], [4.909, 2.259, 14.878], [10.33, 4.008, 15.861], [3.25, 2.204, 12.661], [6.646, 6.837, 16.09], [7.968, 1.006, 16.915], [2.171, 9.218, 10.228], [9.719, 7.228, 13.31], [8.662, 0.113, 15.05]]}, "structure_after_r2SCAN": {"cell_angstrom": [10.5, 10.5, 29.0], "elements": "O O Si O O Si O Si Si O O O Si O O O O O O O O O O Si O O O O O Si Si O Si Si O O O O Si O O O O Si Si O Si Si Si O O Si Si O Si O O O Si O O O Si O Si O O Si O O O Si O O Hf O O O Hf O Hf O O O O O O Hf O O Hf O O O O O Hf O Hf O Hf O Hf O Hf Hf O Hf Hf Hf O Hf O O Hf O O Hf O Hf O Hf O O O O O O O O Hf Hf O Hf O O O O Hf O Hf O O O O C O Tm Tm Tm O O O O O C Tm O O O Tm O O O Tm", "tags": "101110010000011110111100011001100101111000100010100000101101001000011010121221211211122112111121122211222212222121212122112212211112111222211212111111111111111111111", "positions_angstrom": [[6.695, 7.157, 11.056], [4.267, 9.809, 8.617], [9.872, 3.165, 14.414], [5.693, 6.551, 17.676], [10.44, 3.774, 13.034], [1.011, 0.326, 6.57], [6.202, 9.382, 6.697], [6.824, 10.344, 11.739], [4.406, 6.244, 7.039], [1.91, 1.123, 5.469], [3.037, 5.492, 7.43], [6.726, 3.792, 5.009], [10.164, 8.204, 6.457], [1.234, 6.541, 9.628], [8.019, 9.42, 11.057], [1.83, 10.39, 12.028], [8.587, 2.874, 11.381], [7.624, 4.59, 7.427], [0.692, 2.072, 11.225], [7.165, 0.3, 13.219], [4.188, 4.477, 13.314], [8.325, 2.751, 14.311], [8.337, 10.475, 7.688], [10.288, 6.881, 8.999], [7.386, 8.302, 8.736], [2.024, 3.999, 9.194], [5.521, 9.32, 11.847], [5.408, 3.419, 7.291], [9.9, 5.67, 7.993], [2.158, 1.458, 11.487], [5.715, 7.703, 12.277], [10.489, 1.35, 7.276], [3.357, 1.663, 5.995], [1.489, 5.084, 10.27], [8.288, 2.269, 6.356], [-0.0, 4.553, 10.632], [2.464, 5.16, 11.524], [2.332, 6.318, 13.935], [7.815, 8.011, 10.264], [9.252, 4.658, 5.505], [2.946, 2.609, 7.276], [0.332, 9.541, 5.844], [2.869, 1.151, 10.043], [2.288, 4.052, 7.605], [7.985, 3.82, 6.037], [8.599, 2.178, 8.991], [7.553, 2.442, 10.212], [4.647, 9.438, 7.076], [2.824, 10.322, 9.12], [0.233, 6.815, 5.822], [1.908, 10.267, 7.794], [6.268, 4.406, 8.28], [8.918, 1.454, 7.594], [4.84, 5.424, 5.673], [3.599, 3.06, 13.928], [10.433, 8.205, 8.072], [2.321, 3.423, 14.849], [6.56, 3.658, 9.695], [7.622, 9.087, 7.351], [9.206, 7.171, 10.17], [4.16, 0.255, 6.223], [5.475, 5.844, 8.247], [10.137, 3.286, 11.544], [4.175, 7.852, 6.829], [10.364, 5.351, 6.461], [8.543, 8.26, 6.298], [1.026, 4.237, 6.604], [3.332, 5.758, 12.764], [4.263, 6.952, 12.181], [4.233, 2.712, 5.079], [6.689, 1.155, 10.718], [5.255, 3.833, 5.694], [0.657, 7.267, 15.895], [6.691, 1.278, 23.502], [6.868, 3.114, 19.481], [6.694, 4.778, 23.512], [1.44, 1.276, 23.503], [8.406, 9.711, 18.289], [2.736, 10.018, 23.134], [0.841, 5.373, 17.618], [6.707, 10.174, 19.357], [9.461, 3.026, 21.743], [5.498, 1.42, 19.897], [5.693, 3.099, 17.707], [8.536, 3.607, 18.405], [9.133, 8.278, 23.555], [6.739, 6.524, 21.55], [4.482, 8.161, 18.116], [5.583, 4.611, 19.891], [6.736, 10.028, 21.545], [1.359, 6.459, 19.386], [8.075, 8.873, 15.649], [2.671, 8.936, 18.384], [5.538, 8.562, 19.773], [6.74, 3.034, 21.548], [0.417, 2.18, 17.355], [9.211, 5.012, 17.16], [1.488, 6.522, 21.55], [2.738, 3.022, 23.136], [6.692, 8.279, 23.504], [4.512, 5.001, 18.167], [7.526, 4.985, 15.995], [7.988, 10.024, 23.129], [4.208, 10.02, 21.743], [0.074, 1.276, 22.029], [7.988, 3.024, 23.133], [10.448, 9.758, 15.157], [7.988, 6.525, 23.136], [2.737, 6.52, 23.138], [0.073, 8.275, 22.03], [3.881, 8.272, 23.56], [4.113, 1.674, 18.38], [3.886, 4.77, 23.562], [7.911, 1.355, 19.591], [5.322, 8.272, 22.033], [0.404, 8.184, 19.795], [4.21, 6.522, 21.75], [1.761, 5.293, 15.739], [1.44, 8.272, 23.506], [0.077, 4.775, 22.033], [0.344, 10.174, 17.589], [1.4, 10.011, 19.432], [9.133, 1.272, 23.554], [9.46, 10.026, 21.737], [4.908, 8.469, 16.133], [3.881, 1.267, 23.556], [1.49, 3.032, 21.549], [5.314, 10.413, 17.808], [0.382, 4.834, 19.973], [3.182, 3.478, 18.572], [1.262, 0.787, 16.006], [5.327, 4.774, 22.037], [3.149, 1.147, 16.701], [9.25, 1.161, 18.14], [0.068, 1.158, 19.838], [4.213, 3.025, 21.749], [1.486, 10.023, 21.546], [9.136, 4.773, 23.556], [5.322, 1.272, 22.03], [3.319, 6.451, 18.977], [9.625, 8.559, 16.806], [1.444, 4.775, 23.511], [2.572, 9.995, 14.874], [9.461, 6.525, 21.746], [0.063, 1.704, 14.637], [1.828, 9.239, 11.389], [8.763, 6.886, 17.441], [4.499, 10.453, 15.551], [6.722, 3.047, 15.689], [1.356, 8.377, 14.259], [2.643, 1.088, 19.511], [1.468, 8.233, 11.989], [8.318, 5.536, 12.866], [6.34, 7.46, 13.711], [3.547, 5.337, 16.408], [8.993, 6.448, 13.062], [1.266, 2.967, 19.287], [4.828, 2.252, 14.662], [10.24, 4.331, 15.491], [3.062, 2.15, 12.603], [6.694, 7.176, 15.813], [7.978, 1.381, 16.512], [2.195, 9.169, 10.141], [9.682, 7.37, 13.271], [8.614, 0.387, 14.703]]}, "notes_on_the_results": {"known_limit": "Where our DFT code holds a lanthanide's 4f shell in the core, it uses pslibrary's PAW files with an added f projector. That projector was set by agreement with VASP, so a repeat in VASP isn't wholly independent. "}, "run_times": ["melt and quench of 2 cells with the learned potential PET-MAD, 64 runs (165 atoms): 2,733 to 6,020 s each on 4 vCPUs (AMD EPYC).", "r²SCAN relaxation in our DFT code, 126 runs (165 atoms): 150 to 1,183 s each on 16 vCPUs (AMD EPYC, Intel Xeon).", "HSE06 single point in our DFT code, 4 runs (165 atoms): 540 to 1,807 s each on 16 vCPUs (AMD EPYC, Intel Xeon)."]}